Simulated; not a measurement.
{"formula": "Pb2TiVO6", "space_group": "I4mm", "property": "Bader charges", "method": {"name": "r²SCAN+U (U = 1.4 eV on Ti and 1 eV on V), with Bader's analysis of the density", "program": "our DFT code", "known_error": "In our tests on over 100 crystals, our DFT code's and VASP's mean charges of an element differed by 0.01 e in the median, and by about 0.3 e at most, in perchlorates, where our DFT code's match a calculation with all the electrons."}, "notes": ["Sites are numbered by element in the order of the structure's list, and are given only where an element's atoms differ by 0.05 e or more.", "A Bader charge is not an oxidation state: in a salt it's usually smaller, and in an alloy it also counts how the atoms share the space.", "Our own script averages the atoms' charges, and gives any maximum of the density on a bond between two like atoms of a non-metal or metalloid to those atoms.", "The values leave out spin–orbit coupling.", "The remaining notes are on the crystal's structure and ground state.", "r²SCAN+U can choose the wrong magnetic order, or give one to a crystal that really has none.", "A U can give moments to a compound with one d electron that really has none, as it does the metal SrVO₃, and VO₂, whose ions really pair."], "structure": {"cell": {"a": 5.393, "c": 9.279}, "sites": [["Pb", "4b", 0, 0.5, 0], ["Ti", "2a", 0, 0, 0.2208], ["V", "2a", 0, 0, 0.7206], ["O", "2a", 0, 0, 0.4069], ["O", "2a", 0, 0, 0.8993], ["O", "8c", 0.2489, 0.2489, 0.6627]], "relaxed_in": "r²SCAN+U (U = 1.4 eV on Ti and 1 eV on V)", "starting_structure": "a calculated one from the Alexandria database"}, "values": {"mean_charges_e": {"Pb": 1.42, "Ti": 2.3, "V": 2.15, "O": -1.22}, "charges_of_unlike_sites_e": {"O1": -1.16, "O2": -1.06, "O3": -1.27}, "mean_basin_volumes_Å3": {"Pb": 20.3, "Ti": 7.6, "V": 7.6, "O": 13.2}}, "ground_state": {"method": "r²SCAN+U", "program": "our DFT code", "energy_above_hull_meV_per_atom": 8, "magnetic_order": "antiferromagnetic"}, "run_times": {"this_property": ["Our DFT code, r²SCAN+U single point with Bader charges (20 atoms, 144 k-points, spin-polarised): 63 s on 16 vCPUs (Intel Xeon)."]}}